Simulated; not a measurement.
{"formula": "La8RuAu2", "space_group": "C2/m", "property": "Mössbauer parameters", "of": {"nucleus": "197Au"}, "method": {"name": "r²SCAN", "program": "dft", "known_error": "Those of linear gold(I) were 11 to 38% too small, and those of square-planar gold(III) up to 1.9 mm/s off, most of all where the measured one is near zero."}, "notes": ["Spin–orbit coupling is left out, which can move the gradients at and beside Au. In our tests it moved some heavy elements' by next to nothing, and Bi's in Bi₂Se₃ by over half.", "The line was fitted to shifts from −1.47 to +2.45 mm/s, so one outside that range may be further off."], "structure": {"cell": {"a": 18.688, "b": 4.865, "c": 7.558, "beta": 91.53}, "sites": [["La", "4i", 0.0904, 0, 0.4737], ["La", "4i", 0.1444, 0, 0.9931], ["La", "4i", 0.2827, 0, 0.6719], ["La", "4i", 0.4875, 0, 0.2245], ["Ru", "2a", 0, 0, 0], ["Au", "4i", 0.3183, 0, 0.2678]], "relaxed_in": "r²SCAN", "starting_structure": "a calculated one from the Alexandria database"}, "values": {"sites": {"Au": {"isomer_shift_mm_per_s": null, "quadrupole_splitting_mm_per_s": 1.74, "Vzz_1e21_V_per_m2": 16.3, "asymmetry": 0.15, "Vzz_axis": "at 54° to its shortest bond (to La)"}}}, "ground_state": {"method": "r²SCAN", "program": "dft", "energy_above_hull_meV_per_atom": 53, "magnetic_order": "none"}, "notes_on_the_results": {"notes": ["The parameters are for atoms at rest. Velocities are for the γ ray of 77.3 keV. The splitting has the sign of eQVzz, for the ground level's tabulated quadrupole moment Q of +547 mb (Stone, IAEA, INDC(NDS)-0833, 2021).", "At Au the isomer shift comes out as +6.72 mm/s.", "By Löwdin's projections in the DFT code, Au's d orbitals hold 9.53 electrons, and dxy + dx²−y² − (dxz + dyz)/2 − dz² is 0.00, with z along the axis of Vzz. These counts move charge from anions to cations, so they compare only between sites with like neighbours, and to about 0.03 electron. A positive imbalance makes Vzz more positive, but uneven p orbitals, which aren't counted, often outweigh it.", "The isomer shift is against a source in Pt, from the density at the nucleus by a straight line that is fitted to the measured shifts of 12 sites. It misses those by nearly a fifth of their range, so the shift isn't given as a value."]}, "run_times": {"this_property": ["r²SCAN single point with electric field gradients (11 atoms, 588 k-points): 3.4 min on 4 vCPUs (Intel Xeon).", "r²SCAN single point with electric field gradients on a coarser k-mesh as a check (11 atoms, 288 k-points): 66 s on 4 vCPUs (Intel Xeon).", "r²SCAN single point (11 atoms, 288 k-points): 29 s on 16 vCPUs (AMD EPYC).", "Together these used 26 vCPU-minutes."]}}